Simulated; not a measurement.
{"formula": "SrCrTi(PO4)3", "space_group": "R3c", "property": "band gap and magnetic moments under pressure", "method": {"name": "r²SCAN+U (U = 1 eV on Cr and 1.4 eV on Ti), from cells of slightly less and more volume with the shape and atoms relaxed, at 0 K", "program": "dft", "known_error": "In our tests of r²SCAN on nine mostly stiff crystals without moments, the gap's dE/d ln V was on average 1.0 eV from the measured one and its dE/dP 7 meV per GPa, though a soft crystal's error per GPa can be many times that, and those tests say nothing of a magnet's slopes."}, "notes": ["The remaining notes are on the crystal's structure and ground state.", "In our tests on oxides, the gap in r²SCAN with a U missed measured ones by 0.5 eV on average, and was about as often too wide as too narrow.", "r²SCAN+U can choose the wrong magnetic order, or give one to a crystal that really has none."], "caution": "Some of these results are doubtful; see the notes after them.", "values": {"gap_slope_with_pressure_meV_per_GPa": 1.4, "gap_slope_with_log_volume_eV": -0.19, "least_direct_gap_slope_with_log_volume_eV": -0.52, "log_moment_slope_with_log_volume": 0.08, "hydrostatic_bulk_modulus_GPa": 136}, "structure": {"cell": {"a": 8.474, "c": 22.562}, "sites": [["Sr", "6a", 0, 0, 0.0002], ["Cr", "6a", 0, 0, 0.1467], ["Ti", "6a", 0, 0, 0.3496], ["P", "18b", 0.0012, 0.2869, 0.2477], ["O", "18b", 0.0343, 0.1936, 0.9076], ["O", "18b", 0.0394, 0.2102, 0.1925], ["O", "18b", 0.1632, 0.464, 0.9707], ["O", "18b", 0.164, 0.4778, 0.2561]], "relaxed_in": "r²SCAN+U (U = 1 eV on Cr and 1.4 eV on Ti)", "starting_structure": "a guess, made by putting other elements into a known structure and scaling its cell"}, "ground_state": {"method": "r²SCAN+U", "program": "dft", "energy_above_hull_meV_per_atom": 2, "band_gap_eV": 2.59, "magnetic_order": "antiferromagnetic"}, "notes_on_the_results": {"notes": ["With 2% less and more volume (steps of 0.02 in ln V), and the shape and atoms relaxed, in the same magnetic order, the pressure changes by +2.82 and −2.60 GPa, which is a bulk modulus of 136 GPa. Each 1% of volume changes a by 0.37% and c by 0.26%.", "The r²SCAN+U gap changes by +7 meV when squeezed and by 0 meV when stretched, so dE/d ln V is −0.19 eV and dE/dP is 1.4 meV per GPa. The two sides differ, so that slope is rough.", "The least direct gap changes by +14 meV when squeezed and by −6 meV when stretched, so its dE/d ln V is −0.52 eV and its dE/dP is 3.8 meV per GPa. The two sides differ, so that slope is rough.", "The integral of the spin density's size, which is 0.17 μB per atom, changes by −0.14% when squeezed and by +0.17% when stretched, so d ln m/d ln V is 0.08.", "A slope of under 1 eV in the volume is within the method's error, so even its sign is unsure."]}, "run_times": {"this_property": ["r²SCAN+U relaxation in a fixed cell, 5 runs (36 atoms, 108 k-points, spin-polarised): from 75 s (4 steps) to 2.4 min (8 steps) on 16 vCPUs (AMD EPYC), summing to 8.6 min.", "r²SCAN+U single point with band energies, 3 runs (36 atoms, 108 k-points, bands at 33 k-points, spin-polarised): 44 s to 2.0 min each on 16 vCPUs, summing to 3.8 min.", "Together these used 3.3 vCPU-hours."]}}